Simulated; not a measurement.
{"formula": "BiInS3", "space_group": "Pnma", "property": "point defect", "of": {"defect": "S vacancy", "site": ["S", "4c", 0.4965, 0.25, 0.1153]}, "method": {"name": "r²SCAN+rVV10 supercell at one k-point, searched from several starting structures in PBEsol, corrected for its size, and set against HSE06's band edges", "program": "VASP 6.6.1, with our DFT code for the band edges and the permittivity, and pydefect 0.10.1 for the correction", "known_error": "Seven anion vacancies' levels were 0.6 eV from measured ones on average; formation energies were 0.5 eV off for Schottky and Frenkel pairs, nearly all in halides, and a like calculation of neutral oxygen vacancies was 0.8 eV off."}, "notes": ["Charges from +2 to 0 were calculated, in a supercell of 60 atoms whose images lie 10.1 Å apart. There, at one mean-value k-point, away from Γ, VASP relaxed nine defect structures with PBEsol, and then, with r²SCAN+rVV10, the best at each charge that the defect held. A relaxation stops, often at its first step in the second functional, once it is predicted to gain under 4 meV more in the first or 8 meV in the second, and that gain is counted. One that runs out of steps may have up to 50 meV left. The size correction (after Kumagai and Oba) uses a static permittivity of 18 to 35 by axis. Of three sites it is on the one that is lowest at a charge of +2, by 0.27 and 0.32 eV in PBEsol. Its other charges were started only there, and on another site its levels may differ.", "The remaining notes are on the crystal's structure and ground state.", "Without spin–orbit coupling, the gap in r²SCAN+rVV10 of a compound of Pb, Bi or Po can be far wider than the real one, as it is in PbTe and Bi₂Te₃.", "With spin–orbit coupling a gap in r²SCAN+rVV10 is usually too narrow, so it needn't be nearer the real one than the gap without."], "caution": "Some of these results are doubtful; see the notes after them.", "structure": {"cell": {"a": 9.333, "b": 3.903, "c": 13.11}, "sites": [["Bi", "4c", 0.0166, 0.25, 0.155], ["In", "4c", 0.1571, 0.25, 0.5428], ["S", "4c", 0.1605, 0.25, 0.9776], ["S", "4c", 0.3053, 0.25, 0.7095], ["S", "4c", 0.4965, 0.25, 0.1153]], "relaxed_in": "r²SCAN+rVV10", "starting_structure": "a calculated one from the Alexandria database"}, "values": {"host_band_gap_eV": 2.17, "stable_charges": [2, 0], "further_charges_may_be_stable": true, "transition_levels": [{"charges": "+2/0", "above_valence_band_eV": 1.78, "below_conduction_band_eV": 0.39}], "formation_energy_with_fermi_level_at_valence_band_top_eV": {"+2": -1.83, "0": 1.74}, "formation_energy_with_fermi_level_in_mid_gap_eV": 0.35, "growth_for_these_energies": {"favours_the_defect": "most", "chemical_potentials_from_elements_at_0_K_eV": {"S": -0.79}, "in_equilibrium_with": ["elemental Bi", "solid Bi₃In₄S₁₀ from the Materials Project"]}, "opposite_growth": {"chemical_potentials_from_elements_at_0_K_eV": {"S": 0.0}, "in_equilibrium_with": ["elemental S"], "adds_to_formation_energy_eV": 0.79}}, "ground_state": {"method": "r²SCAN+rVV10", "program": "our DFT code", "energy_above_hull_meV_per_atom": 0, "magnetic_order": "none"}, "notes_on_the_results": {"notes": ["Aligned by the mean electrostatic potential, HSE06's valence-band top lies 0.31 eV below r²SCAN+rVV10's, and its conduction-band bottom 0.15 eV above r²SCAN+rVV10's, whose gap is 1.72 eV with the supercell's settings. These values leave out spin–orbit coupling, which narrows the ground state's gap by 0.32 eV. Unless it is said below, a deep level stays put while those edges move, so its depth changes by that edge's shift.", "The level (+2/0) takes more than one electron at once, but there the charge +1 lies 0.09 eV higher with its electron self-trapped (and its self-interaction taken out), so near that a negative U isn't shown.", "At a charge of +2, its 3 nearest In (at first 2.56 to 2.60 Å away) move about 0.3 Å outwards, and its nearest Bi (at first 3.02 Å away) moves about 0.2 Å outwards. At a charge of 0, its 3 nearest In (at first 2.56 to 2.60 Å away) move by up to 0.2 Å outwards and 0.6 Å inwards, and its nearest Bi (at first 3.02 Å away) moves about 0.15 Å outwards.", "The following capture's numbers are only for information, and aren't settled, since one of its two states is never stable. At a charge of +1 the defect can capture a hole from the valence-band top, which frees 1.88 eV. The atoms then move, by 6.7 amu^½ Å in mass-weighted distance, and give 0.79 eV to phonons, so the emission peaks at 1.09 eV. Of that relaxation, 0.14 eV is the correction for the cell's size, mostly for the ions' polarisation beyond it. The motion and its forces are only those within the cell. By the forces that set off that motion, the phonons' mean energy is 20 meV, and so the Huang–Rhys factor is 39. That makes the band 0.30 eV wide at half its height in the cold, and 0.49 eV at 300 K. The two states' parabolas cross 0.38 eV up, which is the classical barrier to capture without light. Any error in HSE06's gap passes into these energies. This capture is at the level (+2/+1), 1.88 eV above the valence-band top and 0.29 eV below the conduction-band bottom. That isn't among the levels above, since the state at a charge of +1 misses being stable by 0.09 eV where it comes nearest. In that state the electron traps itself. 38% of its orbital is on one In, with 37% in all on four S nearby. The In's 5 bonds to S, of 2.50 to 2.65 Å, lengthen by between 0.09 and 0.17 Å. The In moves 0.40 Å relative to those neighbours.", "No run was made at a negative charge, since the search stops where PBEsol shows no level of the defect's own for more electrons, so such a state isn't ruled out.", "A separate search, for the crystal's doping limits, found this defect lower, with a formation energy at the valence-band top of 3.33 eV at a charge of −1 and 5.32 eV at −2, though perhaps on another site. So a stable charge or a level may be missing or wrong here.", "With the Fermi level at the valence-band top, the formation energy is 0.05 eV at a charge of +1. By these runs that charge is never stable.", "With the Fermi level less than 0.91 eV above the valence-band top its energy is below zero, so it would form until it had pushed the Fermi level back.", "The remaining notes are on the crystal's structure and ground state.", "Learned potentials relaxed some other structures of this formula and put them higher, and DFT didn't calculate them, so one may still be lower."]}, "run_times": {"this_property": ["Our DFT code, r²SCAN single point, 2 runs (20 atoms): 10 s (20 k-points) and 20 s (84 k-points) on 4 vCPUs (AMD EPYC).", "Our DFT code, r²SCAN single point with band energies, 2 runs (20 atoms, 20 k-points): 10 s (bands at 32 k-points) and 13 s (bands at 67 k-points) on 16 vCPUs (AMD EPYC).", "Our DFT code, r²SCAN single point with band energies, 3 runs (20 atoms): from 15 s (20 k-points, bands at 10 k-points) to 16 s (20 k-points, bands at 17 k-points) on 4 vCPUs (AMD EPYC), summing to 46 s.", "Our DFT code, HSE06 single point with band energies (20 atoms, 24 k-points, bands at 3 k-points): 90 s on 32 vCPUs (AMD EPYC).", "Our DFT code, r²SCAN DFPT Γ-point phonons, permittivity and Born charges with their ground state (20 atoms, 36 k-points, further k-points of its own for the field's response): 70 s on 16 vCPUs (AMD EPYC).", "pydefect, finite-size charge corrections, 12 runs: 2 to 6 s each on 4 vCPUs, summing to 37 s.", "Its runs, timed or not, include those on the perfect crystal, and any on an element, but not those behind its hull of competing phases."]}}